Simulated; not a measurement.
{"step": "Ir(CH2CHCH2)* → Ir* + CH2CHCH2*", "face": "IrSi(011)", "about": "Part of a network of reactions for the thermal atomic layer deposition of IrSi on itself. The slab was cut from the crystal at rev-vdW-DF2's lattice (a = 5.556, b = 3.295, c = 6.265 Å), and is 7.4 Å thick, with its lowest 50% of atoms held and Si outermost. In rev-vdW-DF2 it had the lowest surface energy, by only 1 to 3%, of 38 endings of 9 low-index faces that aren't polar, each in its smallest cell, at chemical potentials midway between those of the film's equilibria with its two neighbouring solids. In rev-vdW-DF2's tests of this slab with Cl, CO and an adatom, a finer k-mesh than the energies' moved an energy of adsorption by up to 0.03 eV (1.6%), and more held layers by 0.07 eV (4.1%), where the percentages are of those energies' mean size.", "method": "Plane-wave PAW DFT in our DFT code. rev-vdW-DF2 made the structures and vibrations, from starts that learned potentials proposed, and r²SCAN+rVV10, optB88-vdW and RPBE are single points on those structures. optB88-vdW is close kin to rev-vdW-DF2, so their agreement shows little, and RPBE has no dispersion, so it binds large fragments too weakly. A star marks what is adsorbed. Each fragment is alone in its cell on a clean face, where a film that grows is crowded and rough. Energies are electronic, with no zero-point energy unless they say so. The slab is Ir48Si48, with its lowest 48 atoms held, in a cell of 1.57 nm² by 25 Å, with a dipole correction. Its k-mesh is 2×2 shifted for structures and 2×2 shifted for energies, which are extrapolated from a Gaussian smearing of 0.2 eV. Each energy had a search for lower electronic states. rev-vdW-DF2's also tested for a magnet, and the other methods have spin only where it found one. Wavenumbers are with the slab held still, so by the reduced mass the stretch of a bond to one of its atoms is too low, by up to about half where that atom is much the lighter. Reactants and products are each at their lowest found, and apart, from runs that aren't among those timed here. Atoms count as bonded within 1.22 times the sum of their covalent radii plus 0.1 Å, and hollows of different stacking aren't told apart.", "search": "The learned potential PET-MAD began 32 scans, and refined the lowest, which it also tried at 24 other places. Another learned potential climbed from 32 copies of the lowest tops. A second search began from a low pose of Ir(CH2CHCH2)* that DFT had relaxed. DFT tried 4 of the lowest paths, and a lower one may exist. Moves between sites and conformers are taken to be faster than the step. One calculator jumped between all these structures, which is the likely cause of any warning on its trajectory's energy.", "known_errors": ["Against 15 barriers of small molecules on Ru, Rh, Ir and NiAl, derived from measurements (three are those of functionals that match molecular beams, one of them RPBE), the mean absolute error was 0.41 eV (46% of the mean size) in rev-vdW-DF2, 0.50 (55%) in r²SCAN+rVV10, 0.35 (39%) in optB88-vdW and 0.16 (18%) in RPBE. On average rev-vdW-DF2 put the 7 from the gas 0.56 eV (77%) too low, the 5 splittings on the surface 0.29 eV (31%) too low and the 3 recombinations 0.28 eV (22%) too high. In rev-vdW-DF2, 29 differences between them of over 0.2 eV (0.87 on average) were 58% off, and 86% had the right sign. So rev-vdW-DF2 missed our pass mark (0.2 eV and 25%, with differences under 50% off and 85% right in sign). RPBE met it. Trends between faces are barely tested. No measured case had a halogen, a precursor or a large ligand, or was on Mo or a silicide.", "In all 26 whole reactions that were checked against tabulated enthalpies (of metal halides, carbonyls and RuO₄), all four methods put the way from the gaseous precursor to the film too far uphill, by a mean 1.6 to 1.9 eV a molecule (47% to 57% of the mean size). Their spread doesn't show this error, and how it's shared among the steps is unknown.", "A random 162 steps were searched again on PET-MAD alone, about three times as hard and from another seed. In rev-vdW-DF2 its top was over 0.1 eV lower (about 14% of a typical barrier) in 24, and that much higher in 11. Only 10 of the lower ones were converged saddles that lead to the products, and those were at most 0.5 eV lower.", "As a test of the program alone, VASP made r²SCAN+rVV10 single points on the same structures for 1099 steps of smaller fragments without spin. Its barriers differed from our DFT code's by a mean 0.004 eV (0.6% of their mean size), and by at most 0.03."], "outcome": "The top is a saddle that was converged on DFT's forces, with a negative curvature along its mode. DFT relaxations from its two sides gave the structures before and after it. Those could stop at 0.05 eV/Å, so either may be a shelf and no true minimum.", "reaction_energy_eV": {"rev-vdW-DF2": 0.71, "r²SCAN+rVV10": 0.74, "optB88-vdW": 0.67, "RPBE": 0.91, "range": "0.24 eV, 32% of their mean size (0.07 eV without RPBE)", "signs": "agree"}, "in_rev-vdW-DF2": {"apart": {"Ir(CH2CHCH2)*": "Ir to 4 Ir and 2 Si", "Ir*": "Ir to 4 Ir and 2 Si", "CH2CHCH2*": "C to 1 Si (×2); C to 1 Ir"}, "along_the_path": {"before": {"eV_against_the_top_on_the_structures_mesh": -1.01, "parting_Ir1–C5_Å": 2.16, "bonded": "Ir to 4 Ir and 2 Si; C to 1 Si"}, "top": {"eV_against_the_top_on_the_structures_mesh": 0.0, "parting_Ir1–C5_Å": 3.21, "bonded": "Ir to 4 Ir and 2 Si; C to 1 Si"}, "after": {"eV_against_the_top_on_the_structures_mesh": -0.7, "parting_Ir1–C5_Å": 3.75, "bonded": "Ir to 4 Ir and 2 Si; C to 1 Si (×2)"}}, "at_the_top": {"bonds_to_the_slab_Å": {"Ir1–Si(s)": [2.3, 2.32], "Ir1–Ir(s)": [2.52, 2.6, 2.75, 2.91], "C2–Si(s)": [1.93]}, "own_bonds_Å": {"C2–H3": 1.1, "C2–H4": 1.1, "C2–C5": 1.49, "C5–H6": 1.1, "C5–C7": 1.34, "C7–H8": 1.09, "C7–H9": 1.09}, "bader_charge_e": -1.49, "bader_charges_e": {"Ir1": -0.92, "C2": -0.6, "H3": 0.03, "H4": 0.03, "C5": -0.04, "H6": 0.02, "C7": -0.05, "H8": 0.02, "H9": 0.03}, "work_function_eV": {"clean": 4.95, "with_it": 4.71}, "d_band_centre_of_the_bonded_atoms_when_clean_eV": -2.11, "largest_move_of_a_slab_atom_Å": 0.9, "wavenumbers_cm-1": "50i 48 96 115 132 143 147 218 393 453 656 702 883 911 972 986 1060 1163 1278 1379 1409 1602 2954 3006 3022 3038 3131"}}, "notes_on_the_results": {"doubts": ["The top moves an atom of the slab by 0.9 Å, so it doesn't simply lie on the face as that was cut."]}, "run_times": ["a search for a fragment's poses with the learned potential PET-MAD (105 atoms): 576 s on 16 vCPUs (AMD EPYC).", "a search for a step's saddles with the learned potential PET-MAD, 2 runs (105 atoms): 3,531 to 6,099 s each on 16 vCPUs (Intel Xeon).", "rev-vdW-DF2 search for a saddle and its ends in our DFT code, with the learned potential PET-MAD choosing the steps, 3 runs (105 atoms): 2,531 to 10,763 s each on 16 vCPUs (AMD EPYC, Intel Xeon).", "rev-vdW-DF2 relaxation of a slab in our DFT code (96 atoms): 55 s on 16 vCPUs (AMD EPYC).", "rev-vdW-DF2 single point on a slab in our DFT code, with a search for lower electronic states, 3 runs (96 to 105 atoms): 29 to 430 s each on 16 vCPUs (AMD EPYC, Intel Xeon).", "r²SCAN+rVV10 single point on a slab in our DFT code, with a search for lower electronic states, 2 runs (96 to 105 atoms): 116 to 159 s each on 16 vCPUs (AMD EPYC).", "optB88-vdW single point on a slab in our DFT code, with a search for lower electronic states, 2 runs (96 to 105 atoms): 31 to 64 s each on 16 vCPUs (AMD EPYC).", "RPBE single point on a slab in our DFT code, with a search for lower electronic states, 2 runs (96 to 105 atoms): 21 to 47 s each on 16 vCPUs (AMD EPYC, Intel Xeon).", "searches for saddles and their ends with a learned potential, and not DFT (105 atoms): 37 s on one shared H100.", "rev-vdW-DF2 force constants of an adsorbate by finite differences in our DFT code, 2 runs (105 atoms): 629 to 659 s each on 16 vCPUs (AMD EPYC, Intel Xeon)."]}